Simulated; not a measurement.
{"formula": "Cs3Cu3As2", "space_group": "R-3m", "property": "band gap", "method": {"name": "HSE06, without phonons or spin–orbit coupling, but for the values that name the coupling", "program": "dft", "known_error": "In our tests on 80 compounds of Cu or Ag, HSE06 missed the measured gap by 0.35 eV on average, and was usually too narrow."}, "notes": ["Coordinates of k are in the reciprocal axes of the conventional cell."], "structure": {"cell": {"a": 6.238, "c": 20.962}, "sites": [["Cs", "3a", 0, 0, 0], ["Cs", "6c", 0, 0, 0.4102], ["Cu", "9d", 0.5, 0, 0.5], ["As", "6c", 0, 0, 0.2367]], "relaxed_in": "r²SCAN+rVV10", "starting_structure": "a calculated one, made by putting other elements into a structure from the Materials Project or the Crystallography Open Database and relaxing it with the learned potential PET-OMat"}, "values": {"band_gap_eV": 2.02, "gap_type": "indirect", "valence_top_at": "zone-boundary point k = (0, 0.5, 1)", "conduction_bottom_at": "zone-boundary point k = (0, 0, 1.5)", "least_direct_gap_eV": 2.05, "least_direct_gap_at": "zone-boundary point k = (0, 0.5, 1)", "band_gap_with_spin_orbit_eV": 2.02}, "ground_state": {"method": "r²SCAN+rVV10", "program": "dft", "energy_above_hull_meV_per_atom": 12, "band_gap_eV": 1.45, "magnetic_order": "none"}, "notes_on_the_results": {"notes": ["Spin–orbit coupling doesn't change the gap in r²SCAN on this structure, and so is taken not to change HSE06's."]}, "run_times": {"this_property": ["HSE06 single point with band energies (8 atoms, 108 k-points, bands at 4 k-points): 30 s on 16 vCPUs (AMD EPYC).", "r²SCAN single point, 2 runs (8 atoms): 9 s (50 k-points) and 38 s (196 k-points) on 4 vCPUs (Intel Xeon).", "r²SCAN single point with band energies, 2 runs (8 atoms, 50 k-points): 11 s (bands at 34 k-points) and 16 s (bands at 49 k-points) on 4 vCPUs (Intel Xeon).", "r²SCAN+SOC single point with band energies (8 atoms, 50 k-points, with a search for the band edges over many further k-points): 8 s on 16 vCPUs (AMD EPYC).", "Together these used 15 vCPU-minutes.", "Of these, the runs added for a study of the band edges with spin–orbit coupling (methods run: r²SCAN, r²SCAN+SOC) used 7.1 vCPU-minutes.", "A calculation may also rest on runs that weren't added for it."]}}